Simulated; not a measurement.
{"formula": "Cs2TeF6", "space_group": "P6_3mc", "property": "band gap", "method": {"name": "HSE06, without phonons or spin–orbit coupling, but for the values that name the coupling", "program": "dft"}, "notes": ["The change that spin–orbit coupling makes to the gap is from HSE06 made self-consistent with it."], "structure": {"cell": {"a": 6.884, "c": 9.363}, "sites": [["Cs", "2a", 0, 0, 0], ["Cs", "2b", "1/3", "2/3", 0.2479], ["Te", "2b", "1/3", "2/3", 0.8108], ["F", "6c", 0.1607, 0.8393, 0.7478], ["F", "6c", 0.4573, 0.5427, 0.9507]], "relaxed_in": "r²SCAN", "starting_structure": "a guess, made by putting other elements into another crystal's structure, and relaxing or resizing it with learned potentials"}, "values": {"band_gap_eV": 5.72, "gap_type": "indirect, but nearly direct", "valence_top_at": "M", "conduction_bottom_at": "Γ", "least_direct_gap_eV": 5.73, "least_direct_gap_at": "Γ", "band_gap_with_spin_orbit_eV": 5.59, "least_direct_gap_with_spin_orbit_eV": 5.61}, "ground_state": {"method": "r²SCAN", "program": "dft", "energy_above_hull_meV_per_atom": 0, "band_gap_eV": 4.78, "band_gap_with_spin_orbit_eV": 4.66, "magnetic_order": "none"}, "notes_on_the_results": {"on_the_method": {"known_error": "In our tests on ten ionic halides to which it gave 4 to 6 eV, HSE06 was 1.1 to 2.6 eV narrower than the measured band gap."}}, "run_times": {"this_property": ["HSE06 single point with band energies, 2 runs (18 atoms, 18 k-points): 15 s (bands at 2 k-points) and 52 s (bands at 3 k-points) on 16 vCPUs.", "HSE06+SOC single point with band energies (18 atoms, 18 k-points, bands at 2 k-points): 2.3 min on 32 vCPUs (Intel Xeon).", "Together these used 91 vCPU-minutes."]}}